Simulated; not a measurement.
{"formula": "RbCr2F7", "space_group": "P2/m", "property": "relaxed structure and formation energy", "method": {"name": "r²SCAN+U (U = 1 eV on Cr)", "program": "dft", "known_error": "On oxides and halides with a U in our tests, it missed measured formation enthalpies by 0.03 eV per atom and volumes by 1% on average. Its competing phases and elements may have used any of our builds. Put on one zero, their energies agreed within 0.13 meV per atom in nine of ten, but about one magnetic run in fifty ended in another state."}, "notes": ["The hull is built from a list of measured and predicted phases of these elements, in the same method. Most of those were relaxed by a learned potential and then loosely by DFT, which in a few left the potential's cell as it was.", "The energies of the metals with a U, and of O₂, F₂ and Cl₂, each have a shift that is fitted to measured formation enthalpies.", "In our tests on fluorides of Cr and Co, the method favoured the metal's higher valence by about 0.2 eV per metal atom, which bears on the energy above the hull.", "A label such as F1 counts that element's sites, in the structure's order.", "The formation energy is relative to bcc Rb, Cr's fitted energy and F₂'s fitted energy.", "Our list of phases has no other structure of this formula, so none was compared.", "Its gap is called direct or indirect in the zone of the magnetic cell, which is twice as large as the crystal's primitive cell and folds its bands.", "In our tests on five chlorides and bromides, the gap in r²SCAN with a U was up to 1.5 eV too narrow. We have tested no fluoride, whose gap may be several eV too narrow.", "r²SCAN+U can choose the wrong magnetic order, or give one to a crystal that really has none."], "values": {"formation_energy_eV_per_atom": -3.044, "energy_above_hull_meV_per_atom": 46, "band_gap_eV": 3.35, "gap_is_direct": false, "least_direct_gap_eV": 3.36, "density_g_per_cm3": 3.47, "volume_Å3_per_atom": 15.41, "magnetic_order": "antiferromagnetic", "kind_of_order_is_decided_in_this_method": true, "net_moment_μB_per_formula_unit": 0.0, "dimensions_of_bonding": 3, "is_polar": false, "nearest_neighbours_Å": {"Cr–F": 1.83, "Rb–F": 2.78}, "neighbours": {"Rb": "8 F (4 at 2.78 and 4 at 3.36 Å) [2 more F at 3.61 Å]", "Cr": "6 F at 1.83 to 1.98 Å [CrF₆ octahedron, angles 80 to 100°]", "F1": "2 Cr at 1.91 Å (180° apart)", "F2": "2 Cr at 1.92 Å (177° apart)", "F3": "1 Cr at 1.83 Å and 2 Rb at 2.78 Å", "F4": "2 Cr at 1.93 and 1.98 Å (100° apart) and 2 Rb at 3.36 Å"}, "shortest_distances_of_other_pairs_Å": {"Cr–Cr": 3.0, "Rb–Rb": 3.84}, "lowest_mixture_of_other_formulas": [{"formula": "Rb2Cr5F17", "space_group": "Cmcm", "share_of_atoms": 0.9, "formation_energy_eV_per_atom": -3.085}, {"formula": "Rb2CrF5", "space_group": "Pnma", "share_of_atoms": 0.1, "formation_energy_eV_per_atom": -3.13, "structure_is_from": "the Materials Project"}], "energy_above_that_mixture_meV_per_atom": 46}, "structure": {"cell": {"a": 6.175, "b": 3.839, "c": 6.674, "beta": 103.08}, "sites": [["Rb", "1a", 0, 0, 0], ["Cr", "2n", 0.3132, 0.5, 0.6101], ["F", "1f", 0, 0.5, 0.5], ["F", "2m", 0.3099, 0, 0.6023], ["F", "2n", 0.2648, 0.5, 0.8705], ["F", "2n", 0.3652, 0.5, 0.3278]], "relaxed_in": "r²SCAN+U (U = 1 eV on Cr)", "before_relaxation": {"source": "a calculated one from the Alexandria database", "space_group": "P2/m", "cell": {"a": 6.283, "b": 3.914, "c": 6.61, "beta": 106.46}, "sites": [["Rb", "1a", 0, 0, 0], ["Cr", "2n", 0.3199, 0.5, 0.6178], ["F", "1f", 0, 0.5, 0.5], ["F", "2m", 0.3164, 0, 0.6073], ["F", "2n", 0.273, 0.5, 0.8836], ["F", "2n", 0.354, 0.5, 0.3229]]}}, "notes_on_the_results": {"notes": ["DFT reaches this structure both by itself and after a learned potential has taken the relaxation's first steps. No distortion of lower symmetry was looked for, except any that an order of spins or orbitals brings, so the crystal may be unstable against one.", "Through its 6 F, Cr shares an edge with 1 Cr, and corners with 3 Cr (Cr–F–Cr 177 to 180°). That count leaves out Rb.", "The relaxed crystal is itself among the listed phases, one from Alexandria.", "Occupations of the d shells' natural orbitals, out of 1 for each spin, with U = 1 eV on Cr: Cr, majority 0.97 × 3, 0.25, 0.22 and minority 0.20, 0.18, 0.10, 0.09 × 2."]}, "run_times": {"relaxation_and_ground_state": ["The learned potential PET-OMat, first guess at the structure, which DFT may not use (10 atoms): 9 s on 4 vCPUs (AMD EPYC).", "r²SCAN+U single point, 24 runs: from 6 s (10 atoms, 36 k-points, light settings) to 69 s (20 atoms, 135 k-points, spin-polarised) on 4 vCPUs, summing to 6.1 min.", "r²SCAN+U single point (10 atoms, 252 k-points, spin-polarised): 11 s on 16 vCPUs (AMD EPYC).", "r²SCAN+U relaxation, 3 runs (spin-polarised): from 16 s (20 atoms, 30 k-points, 5 steps) to 30 s (10 atoms, 54 k-points, 8 steps) on 4 vCPUs (AMD EPYC), summing to 64 s.", "r²SCAN+U single point with band energies, 2 runs (20 atoms, 135 k-points, spin-polarised): 75 s (bands at 53 k-points) and 90 s (bands at 76 k-points) on 4 vCPUs (Intel Xeon).", "Together these used 43 vCPU-minutes."]}}